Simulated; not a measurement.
{"film": "amorphous In–Ga–Zn oxide (In:Ga:Zn = 1:3:6)", "defect": "an oxygen vacancy", "method": "Plane-wave PAW DFT in VASP 6.6.1, with the potentials In_d, Ga_d_GW, Zn, O and H, at 450 eV, in a periodic amorphous cell of about 72 metal atoms, made self-consistent at the one k-point (¼, ¼, ¼). Each run begins with a rough one in PBEsol, which in a charged cell gives a BRMIX warning, as it starts from neutral atoms. Every run is a single point at a structure that r²SCAN relaxed in our DFT code, in a cell that a learned potential had quenched. A defect's structure is a minimum from a search about one site. It needn't be the lowest there, nor its charge the stable one. The cell has one defect for about 100 O, and a uniform background cancels any charge. Its O are matched to the perfect film's by the least movement, which also names any vacant site, and a distance from the defect is from the nearest of that site and its H. r²SCAN and LAK are meta-GGAs, and HSE06 is a screened hybrid. A hyperfine coupling, as ESR or ENDOR sees it, is between the cell's one unpaired electron and a nucleus, with the atoms at rest, scalar relativity and no spin–orbit coupling. It has an isotropic (Fermi contact) part and a dipolar one, and its principal values include both. The core's polarisation is included for O, and left out for the metals. The nuclear g-factors are 5.586 for ¹H, −0.758 for ¹⁷O, 1.231 for ¹¹⁵In, 1.344 for ⁶⁹Ga and 0.350 for ⁶⁷Zn, from PySCF's table. An atom's spin is that within its own sphere, so the atoms' spins add up to less than one, and H's small sphere holds only about 37% of a neutral H atom's. The spread is the share of the atoms over which the spin lies, by the participation ratio of their spins' sizes. The pattern's standard deviation is that in field of all the ESR lines together, resolved splittings included, from the couplings of all the cell's In, Ga and H, taken as those isotopes, over all directions, at a g of 2 and in a much greater field. It isn't one line's width, and where one nucleus gives most of it, ESR may see separate lines. In, Ga and Zn count as bonded to O within 2.65, 2.35 and 2.5 Å, and to H within 2.45, 2.2 and 2.25, and H to O within 1.3.", "film's_making": "The film is modelled by 8 cubic, periodic and stoichiometric cells of 154 atoms, with no surface and no hydrogen of their own. A learned potential cooled each from a melt, at 10 K/ps from 1,900 to 700 K, at no pressure. r²SCAN relaxed the cells to zero pressure, though a cube keeps a shear stress of about 1 GPa, and aged them: it put a vacancy (neutral, and +2) or a proton at each O, or a hydride beside each metal atom, relaxed, undid that and relaxed again, and kept any form that was over 0.04 eV lower with no O–O or metal–metal bond. A wider search can still find lower ones. A sputtered or ALD film isn't made so, and its structure may differ.", "known_errors": "Such a form is almost never the stable one, and many sites have none. Of about 2,100, 99% lay over the mean of the two neighbouring charges in HSE06, and a neutral H atom by 1.7 to 3.2 eV. In eight small radicals in r²SCAN, each element's largest principal values were on average within 3% of those of PySCF with all electrons. In another, whose spin lies in a p orbital of O, r²SCAN's isotropic part there was 50% too large, and HSE06's 4%. At a Zn with spin in its d shell, the core's term that is left out can exceed the isotropic coupling. In six defects' cells in r²SCAN, four k-points moved the largest isotropic coupling by at most 3%, though in three the gap closed, so a larger cell, which wasn't tried, might not hold the electron so. LAK's and HSE06's values are at r²SCAN's structure, and would differ at their own. No second code has repeated a film.", "lab_check": "Against the largest principal values at ten nuclei, of interstitial Zn in ZnSe, H in CaF₂, muonium in MgO and the radicals ZnH, GaO and InO, HSE06's median miss was 5%, with eight within 30%, which passes our bars of 15% and three quarters. r²SCAN's was 5%, and LAK's 6%. But the only Ga and In among them, in GaO and InO, were 46 and 68% too small in HSE06, 30 and 44% in r²SCAN, and 10 and 12% in LAK. We found no measured coupling of a vacancy, or in a film.", "series": "Hyperfine couplings: oxygen vacancies in amorphous In–Ga–Zn oxide (In:Ga:Zn = 1:3:6)", "cell": {"name": "cell 5, site 107, from a later search", "atoms_with_no_defect": "In7 Ga21 Zn42 O84", "side_Å": 12.36, "film's_density_g/cm³": 5.44}, "charge": "+1", "metals_about_the_vacant_site_in_the_perfect_film": "Ga2Zn", "atoms_within_4_Å_of_the_defect_or_described_below,_by_their_numbers_in_this_cell,_xyz_in_Å": "the vacant site: 0.00 0.00 0.00; Ga 13: -1.41 0.94 -0.43; Zn 31: 0.37 -0.16 2.58; O 151: -0.44 2.31 -1.38; O 133: 2.28 1.61 0.33; O 145: 1.77 -1.27 1.87; O 88: 0.10 -1.75 -2.32; Zn 42: 2.96 -0.15 0.74; O 91: -2.33 1.98 0.80; O 144: -2.82 0.25 -1.44; Ga 25: 1.79 -1.07 -2.45; O 84: 1.47 0.75 -2.85; O 146: -1.27 0.83 2.98; O 119: 3.05 -1.05 -1.08; O 125: -0.60 -2.96 1.65; Zn 30: 2.45 1.98 -1.55; Ga 8: 1.91 2.67 1.75; Zn 39: -3.00 0.66 2.13; O 139: 1.43 1.53 3.10; Zn 49: -0.57 1.79 -3.23; O 87: 0.36 3.67 1.36; Ga 9: -0.13 3.91 -0.48; In 4: 1.51 -3.38 1.42; In 3: -3.27 3.82 0.45; Ga 17: -4.09 1.52 -1.95", "electrons": "one more than O²⁻, OH⁻, H⁻ and H₂ need", "spin's_spread": {"r²SCAN": 0.025, "LAK": 0.025, "HSE06": 0.021}, "atom_with_the_most_spin_in_its_sphere": {"r²SCAN": "Ga 13", "LAK": "Ga 13", "HSE06": "Ga 13"}, "nuclei,_which_are_any_H_and_the_atoms_with_the_most_spin_or_contact_density": [{"nucleus": "⁶⁹Ga of atom 13", "neighbours": "O at 1.86, 1.87 and 1.93 Å; nearest metal Zn at 3.03 Å", "from_the_defect_Å": 1.75, "in_the_perfect_film": "O at 1.83, 1.85, 1.86 and 1.89 Å; nearest metal Ga at 3.05 Å", "moved_from_there_Å": 0.16, "spin_in_s,_p_and_d": {"r²SCAN": "0.168 0.126 -0.001", "LAK": "0.171 0.121 -0.003", "HSE06": "0.176 0.128 0.002"}, "isotropic_coupling_MHz": {"r²SCAN": 3283, "LAK": 3420, "HSE06": 3423}, "principal_values_MHz": {"r²SCAN": [3207, 3207, 3434], "LAK": [3340, 3341, 3580], "HSE06": [3344, 3345, 3582]}}, {"nucleus": "¹⁷O of atom 144", "neighbours_(and_how_many_O_each_metal_has)": "Ga at 1.86 Å (4 O), Ga at 1.87 Å (3 O), Zn at 2.10 Å (5 O)", "from_the_defect_Å": 3.18, "in_the_perfect_film": "Ga at 1.85 Å (4 O), Ga at 1.86 Å (4 O), Zn at 2.13 Å (5 O)", "moved_from_there_Å": 0.04, "spin_in_s,_p_and_d": {"r²SCAN": "0.008 0.043 0.000", "LAK": "0.008 0.047 0.000", "HSE06": "0.008 0.042 0.000"}, "isotropic_coupling_MHz": {"r²SCAN": -72.3, "LAK": -75.1, "HSE06": -74.3}, "principal_values_MHz": {"r²SCAN": [-63.2, -63.4, -90.3], "LAK": [-66.1, -66.4, -92.8], "HSE06": [-65.0, -65.4, -92.4]}}, {"nucleus": "¹⁷O of atom 151", "neighbours_(and_how_many_O_each_metal_has)": "Ga at 1.86 Å (4 O), Ga at 1.93 Å (3 O), Zn at 1.93 Å (4 O)", "from_the_defect_Å": 2.73, "in_the_perfect_film": "Ga at 1.84 Å (4 O), Ga at 1.89 Å (4 O), Zn at 2.01 Å (5 O)", "moved_from_there_Å": 0.24, "spin_in_s,_p_and_d": {"r²SCAN": "0.009 0.038 0.000", "LAK": "0.009 0.042 0.000", "HSE06": "0.009 0.037 0.000"}, "isotropic_coupling_MHz": {"r²SCAN": -82, "LAK": -82, "HSE06": -85}, "principal_values_MHz": {"r²SCAN": [-74, -74, -98], "LAK": [-74, -74, -98], "HSE06": [-77, -77, -101]}}, {"nucleus": "¹¹⁵In of atom 3", "neighbours": "O at 2.06, 2.07, 2.10, 2.13 and 2.24 Å; nearest metal Zn at 3.20 Å", "from_the_defect_Å": 5.04, "in_the_perfect_film": "O at 2.06, 2.08, 2.11, 2.12 and 2.23 Å; nearest metal Zn at 3.19 Å", "moved_from_there_Å": 0.03, "spin_in_s,_p_and_d": {"r²SCAN": "0.009 0.004 0.001", "LAK": "0.008 0.004 0.001", "HSE06": "0.009 0.004 0.001"}, "isotropic_coupling_MHz": {"r²SCAN": 261, "LAK": 224, "HSE06": 241}, "principal_values_MHz": {"r²SCAN": [256, 257, 271], "LAK": [219, 219, 234], "HSE06": [236, 236, 251]}}, {"nucleus": "⁶⁹Ga of atom 17", "neighbours": "O at 1.83, 1.83, 1.86 and 1.89 Å; nearest metal Zn at 2.74 Å", "from_the_defect_Å": 4.77, "in_the_perfect_film": "O at 1.83, 1.84, 1.85 and 1.89 Å; nearest metal Zn at 2.73 Å", "moved_from_there_Å": 0.04, "spin_in_s,_p_and_d": {"r²SCAN": "0.005 0.003 0.001", "LAK": "0.004 0.003 0.001", "HSE06": "0.004 0.003 0.001"}, "isotropic_coupling_MHz": {"r²SCAN": 89.5, "LAK": 84.4, "HSE06": 79.7}, "principal_values_MHz": {"r²SCAN": [86.7, 87.0, 94.6], "LAK": [81.1, 81.6, 90.4], "HSE06": [77.0, 77.1, 84.9]}}, {"nucleus": "⁶⁷Zn of atom 49", "neighbours": "O at 1.93, 1.98, 2.01 and 2.33 Å; nearest metal Zn at 2.73 Å", "from_the_defect_Å": 3.74, "in_the_perfect_film": "O at 2.01, 2.09, 2.09, 2.10 and 2.19 Å; nearest metal Zn at 2.96 Å", "moved_from_there_Å": 0.41, "spin_in_s,_p_and_d": {"r²SCAN": "0.003 0.000 0.000", "LAK": "0.002 0.000 0.000", "HSE06": "0.003 0.000 0.000"}, "isotropic_coupling_MHz": {"r²SCAN": 13.4, "LAK": 11.1, "HSE06": 12.0}, "principal_values_MHz": {"r²SCAN": [13.3, 13.3, 13.6], "LAK": [11.0, 11.0, 11.3], "HSE06": [11.8, 11.9, 12.2]}}], "ESR_pattern's_standard_deviation_mT": {"whole": {"r²SCAN": 134.0, "LAK": 138.7, "HSE06": 139.1}, "without_the_nucleus_that_adds_most": {"r²SCAN": 27.3, "LAK": 23.4, "HSE06": 25.1}}, "run_times": ["r²SCAN single point with spin, and hyperfine couplings, in VASP (153 atoms): 1,258 s on 16 vCPUs (AMD EPYC).", "LAK single point with spin, and hyperfine couplings, in VASP (153 atoms): 1,075 s on 16 vCPUs (Intel Xeon).", "HSE06 single point with spin, and hyperfine couplings, in VASP (153 atoms): 3,695 s on 32 vCPUs (AMD EPYC)."]}